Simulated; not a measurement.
{"subject": "A step of wet etching: the Ge–Si bond of GeH₂(SiH₃)–SiH₃, attacked in water by H₂F₃⁻, with 3 further water molecules", "context": "The cluster is a free molecule that stands for one site of SiGe, with no lattice to hold it. The etchant is met in concentrated HF. Clusters and etchants are crossed systematically, so this needn't be a workable etch, and one step's rate isn't a film's etch rate.", "cluster_smiles": "[SiH3][GeH2:1][SiH3:2]", "etchant_smiles": "[F-:3].F.F", "numbered_atoms": "1 is the centre, 2 leaves it, and 3 or an atom like it attacks. Protons on N, O, S and halogens are free to move, so the names are of the starting forms.", "total_charge": -1, "method": {"search": "A learned potential (OrbMol-v2), with a correction for the solvent that we fitted to DFT, searched at random for the complexes, intermediates and saddles, with protons passing directly or by way of the other molecules. It kept only paths on which the named etchant breaks the named bond, though a water may bind the centre too, and which leave the cluster's other bonds whole. So an attack by another of the molecules, on another bond or on a capping group may be faster. Most of that search ran on a quicker network that we taught to copy the potential, which then refined the lowest. All structures are closed shells, so no path by way of radicals, or of the solid's own electrons and holes, was searched.", "structures_and_vibrations": "B3LYP-D4 in PySCF, in a C-PCM continuum of water with SMD's radii (but at least 2 Å for metals), then converged the lowest candidates, followed each saddle downhill to both its ends by relaxations in short steps, and gave the vibrations, by differences of its forces. Its basis is def2-SVP on H to F, and def2-TZVP on heavier atoms without the main groups' f functions, with diffuse functions on N, chalcogens and halogens. Every structure, vibration and energy here is from DFT or beyond. ", "energies": "Final energies are single points by PySCF, in the def2-TZVPD basis with density fitting, in SMD's continuum of water at 25 °C, with SMD18's radii for Br and I and at least 2 Å for each metal. Elements past Kr have def2's scalar-relativistic core potentials, and there is no other relativity, no spin–orbit coupling and no counterpoise correction. The second continuum is C-PCM, with 1.2 times the van der Waals radii (1.32 Å for H, and at least 2.4 Å for metals) and no surface tensions. The values in a vacuum are on the same structures. There most ions with two or more negative charges don't bind their last electrons, which only the basis holds in. CCSD(T) is a composite estimate of its basis limit in a vacuum, with ωB97M-V's solvation energy added: Hartree–Fock in quadruple zeta, MP2's correlation extrapolated from triple and quadruple zeta (both by PySCF), and Psi4's DLPNO-CCSD(T) less its local MP2 in triple zeta, with its normal cut-offs, but for a tight one on pairs and looser ones on triples. The bases are jun-cc-pV(n+d)Z for H, B to F and Al to Cl, cc-pwCVnZ for the d block, and aug-cc-pwCVnZ less its highest diffuse shell for the heavier p block, with core potentials from Cu on. The d block's outer cores and the heavier p block's d shells are correlated, and other cores are frozen. On 14 small reactions of ours, the local approximation was 0.014 eV (0.6% of their mean size) from canonical CCSD(T) on average, and at most 0.04 eV (3%), and bound every complex a little too weakly.", "charges_and_bond_orders": "Charges, Wiberg's bond orders (both in intrinsic atomic orbitals) and frontier levels are ωB97M-V's in SMD. Atoms are numbered by their lines in that point's own structure, and angles are in degrees.", "free_energies": "A free energy adds to each method's energy the zero-point and thermal terms of a rigid rotor and harmonic oscillator, with Grimme's free-rotor entropy for soft modes, at 1 mol/L. Each state is the lowest arrangement that was found for it, with no symmetry number or entropy of conformers, so values are for one bond. Changes of conformer and of hydrogen bonds, the moves of protons away from an intermediate's centre or within the reactants' and products' complexes, and a metal's uptake of water are all taken to be fast.", "barriers_and_rates": "The barrier is the largest rise in free energy along the path, from the separate reactants, their complex, or any intermediate that is reached before that rise's top. B3LYP-D4, with estimated thermal terms, judges which minima off the path are so reached. But where such a minimum seemed deep enough to raise the barrier, and its way in lay within about 30 kJ/mol of that top, ωB97M-V at 25 °C settles it for all methods. Every method's barrier is along the path that is lowest by ωB97M-V, which needn't be its own lowest. Rates are Eyring's, with no tunnelling or recrossing. The continuum is that of pure water at 25 °C at every temperature, which is a rough stand-in for a hot or concentrated bath, and its own entropy is counted in the energy. Bringing molecules together costs a gas's entropy here, so a barrier from the separate reactants probably grows too fast with temperature, by roughly 15 kJ/mol in 100 K, and these rates give no reliable activation energy."}, "known_errors": "These calculations missed their check against measurements, in every method. On 31 measured rates of molecules in water, ωB97M-V's barriers are 13 kJ/mol (17%) off on average, which is over a hundredfold in rate. It orders 49 of 53 clearly different pairs of molecules' rates rightly, but its differences are about as far off as the measured ones are large. Against 19 etch rates of Si, Ge and their compounds, each taken as one site's barrier, it's 27 kJ/mol (30%) off, and orders only 16 of 21 clear pairs rightly, so it doesn't predict selectivities. Its 22 activation energies are 30 kJ/mol (51%) too low on average. No molecule tested an oxidation, fluoride's attack on Si, or any bond of Si or Ge but Si–O, and nothing tested HfO₂, ZrO₂, a low-k film or any III–V compound but AlN. For bonds of Ge, ωB97M-V rightly makes SiGe slower than Si in TMAH, but with a barrier 40 kJ/mol (46%) too high. That of Ge in H₂O₂ is 57 (83%) too high, which wrongly makes it slower than Si there, though it really etches far faster. In our own tests, three new searches in place of the one, with an earlier and less thorough way of following them up, moved 102 barriers by 4 kJ/mol (6%) on average, 13 of them by over 10, and by at most 26. Converging and vibrating the structures again in a triple-zeta basis on every atom moved 21 smaller cases' barriers by 1.2 kJ/mol (1.4%) on average, and by at most 4. The forces leave out the grid's response. Adding it, on a finer grid, moved 34 structures' free energies by 0.3 kJ/mol on average (0.4% of a typical barrier), and by at most 3.", "separate_reactants": {"about": "The zero of every level is the cluster alone at 1 mol/L, and the etchant together with its waters at 1 mol/L, each in the continuum.", "cluster": {"centre": "Ge2", "centre's_charge": 0.05, "centre's_neighbours": [{"atoms": "Ge2–Si3", "group": "SiH₃, which leaves", "length_ang": 2.391, "bond_order": 1.0, "charge": 0.44}, {"atoms": "Ge2–Si1", "group": "SiH₃", "length_ang": 2.391, "bond_order": 1.0, "charge": 0.44, "angle_from_the_leaving_atom": 111}, {"atoms": "Ge2–H7", "group": "H", "length_ang": 1.545, "bond_order": 0.97, "charge": -0.07, "angle_from_the_leaving_atom": 109}, {"atoms": "Ge2–H8", "group": "H", "length_ang": 1.545, "bond_order": 0.97, "charge": -0.07, "angle_from_the_leaving_atom": 109}], "highest_filled_eV": -9.633, "lowest_empty_eV": 1.108}, "etchant_with_its_waters": {"molecules": "HF₂⁻ + HF + 3 H₂O", "highest_filled_eV": -11.493}}, "mechanism": "direct: no adduct of the new group was found to lie on the path", "lowest_path_found": [{"point": "the reactants' complex", "molecules": "GeSi₂H₈ + HF₂⁻ + HF + 3 H₂O", "free_energy_at_25_C_kJ_per_mol": {"ωB97M-V": 31.1, "PBE0-D3(BJ)": 32.2, "r²SCAN-D4": 30.9, "LC-ωPBE-D3(BJ)": 30.9, "ωB97M-V in C-PCM": 36.7}, "energy_without_thermal_terms_by_ωB97M-V_kJ_per_mol": -20.7, "centre": "Ge2", "centre's_charge": 0.05, "centre's_neighbours": [{"atoms": "Ge2–Si3", "group": "SiH₃, which leaves", "length_ang": 2.39, "bond_order": 1.0, "charge": 0.43}, {"atoms": "Ge2–Si1", "group": "SiH₃", "length_ang": 2.39, "bond_order": 1.0, "charge": 0.43, "angle_from_the_leaving_atom": 111}, {"atoms": "Ge2–H13", "group": "H", "length_ang": 1.54, "bond_order": 0.97, "charge": -0.07, "angle_from_the_leaving_atom": 111}, {"atoms": "Ge2–H14", "group": "H", "length_ang": 1.547, "bond_order": 0.97, "charge": -0.07, "angle_from_the_leaving_atom": 109}]}, {"point": "saddle 1", "what": "Between the two ends of its descents, Ge2–F4 forms, Ge2–Si3 breaks, H18 moves from F6 to F5 and H22 moves from O8 to Si3.", "unstable_mode_per_cm": "938i", "that_mode_mostly_changes": ["O8–H22", "Si3–H22"], "free_energy_at_25_C_kJ_per_mol": {"ωB97M-V": 168.8, "PBE0-D3(BJ)": 172.2, "r²SCAN-D4": 160.7, "LC-ωPBE-D3(BJ)": 181.5, "ωB97M-V in C-PCM": 179.9}, "energy_without_thermal_terms_by_ωB97M-V_kJ_per_mol": 118.9, "centre": "Ge2", "centre's_charge": 0.63, "centre's_neighbours": [{"atoms": "Ge2–Si3", "group": "SiH₃, which leaves", "length_ang": 3.301, "bond_order": 0.14, "charge": -0.06}, {"atoms": "Ge2–Si1", "group": "SiH₃", "length_ang": 2.393, "bond_order": 0.97, "charge": 0.43, "angle_from_the_leaving_atom": 82}, {"atoms": "Ge2–F4", "group": "F", "length_ang": 1.867, "bond_order": 0.51, "charge": -0.61, "hydrogen_bonds_accepted": 1, "angle_from_the_leaving_atom": 176}, {"atoms": "Ge2–H13", "group": "H", "length_ang": 1.524, "bond_order": 0.94, "charge": -0.08, "angle_from_the_leaving_atom": 84}, {"atoms": "Ge2–H14", "group": "H", "length_ang": 1.539, "bond_order": 0.94, "charge": -0.08, "angle_from_the_leaving_atom": 75}], "other_changing_bonds": [{"atoms": "Si3–H22", "length_ang": 1.947, "bond_order": 0.43}, {"atoms": "F5–H18", "length_ang": 1.213, "bond_order": 0.35}, {"atoms": "F6–H18", "length_ang": 1.083, "bond_order": 0.47}, {"atoms": "O8–H22", "length_ang": 1.17, "bond_order": 0.47}]}, {"point": "the products' complex", "molecules": "GeSiH₇OF + HF₂⁻ + SiH₄ + 2 H₂O", "free_energy_at_25_C_kJ_per_mol": {"ωB97M-V": 20.0, "PBE0-D3(BJ)": 44.5, "r²SCAN-D4": 32.6, "LC-ωPBE-D3(BJ)": 32.8, "ωB97M-V in C-PCM": 27.5}, "energy_without_thermal_terms_by_ωB97M-V_kJ_per_mol": -29.0, "centre": "Ge2", "centre's_charge": 0.69, "centre's_neighbours": [{"atoms": "Ge2–Si3", "group": "SiH₄, which leaves", "length_ang": 4.129, "bond_order": 0, "charge": 0.58}, {"atoms": "Ge2–Si1", "group": "SiH₃", "length_ang": 2.389, "bond_order": 0.98, "charge": 0.41}, {"atoms": "Ge2–F4", "group": "F", "length_ang": 1.883, "bond_order": 0.47, "charge": -0.67, "hydrogen_bonds_accepted": 0}, {"atoms": "Ge2–O8", "group": "OH₂", "length_ang": 2.393, "bond_order": 0.21, "charge": -0.77, "hydrogen_bonds_accepted": 0}, {"atoms": "Ge2–H13", "group": "H", "length_ang": 1.534, "bond_order": 0.94, "charge": -0.09}, {"atoms": "Ge2–H14", "group": "H", "length_ang": 1.535, "bond_order": 0.93, "charge": -0.1}]}], "barrier": {"at_25_C_kJ_per_mol": {"ωB97M-V": 168.8, "PBE0-D3(BJ)": 172.2, "r²SCAN-D4": 160.7, "LC-ωPBE-D3(BJ)": 181.5, "ωB97M-V in C-PCM": 179.9}, "range_over_the_methods_kJ_per_mol": 20.8, "that_range_as_percent_of_ωB97M-V's_barrier": 12, "by_ωB97M-V_it_runs": "from the separate reactants to saddle 1", "its_parts_by_ωB97M-V_kJ_per_mol": {"energy_in_a_vacuum": 84.6, "the_continuum": 34.2, "zero_point_energy": -3.7, "thermal_enthalpy": 0.9, "minus_T_times_entropy": 52.7}, "the_same_rise_by_the_structures'_B3LYP-D4_kJ_per_mol": 179.5}, "rates": [{"celsius": 25, "barrier_by_ωB97M-V_kJ_per_mol": 168.8, "log10_of_the_rate_per_second_with_1_mol_per_L_of_etchant": {"ωB97M-V": -16.8, "PBE0-D3(BJ)": -17.4, "r²SCAN-D4": -15.4, "LC-ωPBE-D3(BJ)": -19.0, "ωB97M-V in C-PCM": -18.7}, "log10_of_the_dilute_rate_constant_from_the_separate_reactants_by_ωB97M-V_L_per_mol_s": -16.8}, {"celsius": 80, "barrier_by_ωB97M-V_kJ_per_mol": 178.7, "log10_of_the_rate_per_second_with_1_mol_per_L_of_etchant": {"ωB97M-V": -13.6, "PBE0-D3(BJ)": -14.1, "r²SCAN-D4": -12.4, "LC-ωPBE-D3(BJ)": -15.4, "ωB97M-V in C-PCM": -15.2}}], "net_reaction": {"about": "That bond's reaction with the neutral reagent, between separate molecules in the continuum with no explicit water, each at 1 mol/L but for water, which is pure. Against eight measured equilibria, ωB97M-V's net reactions are 28 kJ/mol (109%) too favourable for the four in which HF replaces a borate's OH, and 6 (47%) off on average for the rest. Against the NBS tables (Wagman et al., J. Phys. Chem. Ref. Data 11, Suppl. 2, 1982), ωB97M-V in SMD hydrates a lone HF 14 kJ/mol (43%) too weakly, and a water 4 kJ/mol (16%) too strongly, which by itself makes the side with HF too high.", "smiles": "F + [SiH3][GeH2][SiH3] >> [F][GeH2][SiH3] + [SiH4]", "free_energy_at_25_C_kJ_per_mol": {"ωB97M-V": -35.2, "PBE0-D3(BJ)": -17.0, "r²SCAN-D4": -30.0, "LC-ωPBE-D3(BJ)": -25.3, "CCSD(T)": -23.0, "ωB97M-V in C-PCM": -32.1}, "energy_without_thermal_terms_by_ωB97M-V_kJ_per_mol": -26.7}, "other_saddles_or_held_points": {"about": "These are the structures' own B3LYP-D4 energies, with no thermal terms, above the reactants' complex. None is on the paths above.", "list": [{"between": ["the products' complex", "an intermediate with the bond broken and a new group on the centre"], "is_a_saddle": true, "energy_kJ_per_mol": 151.4, "changing_bonds_ang": ["Si–H 1.97", "F–H 1.30", "O–H 1.09", "O–H 1.14"]}, {"between": ["the reactants' complex", "an intermediate with the bond broken and a new group on the centre"], "is_a_saddle": true, "energy_kJ_per_mol": 151.4, "changing_bonds_ang": ["Ge–Si 3.52", "Ge–F 1.86", "F–H 1.28", "F–H 1.07", "O–H 1.10", "O–H 1.30"]}]}, "starts_in_the_search": 8911, "series": ["Ge–SiH₃, with H or SiH₃ on the centre, in which what changes is the number of SiH₃ groups on the centre", "Ge(SiH₃)–SiH₃, with H or OH on the centre, in which what changes is the number of OH groups on the centre", "Ge(SiH₃)–SiH₃, with H or F on the centre, in which what changes is the number of F groups on the centre", "MH₂ with two M′H₃ groups, one of which leaves, in which what changes is the elements M and M′", "GeH₂(SiH₃)–SiH₃ with each etchant"], "structures_ang": {"the separate cluster": ["Si -1.481 -1.152 -0.720", "Ge -0.502 0.791 0.270", "Si 1.864 0.550 0.514", "H -1.223 -2.344 0.131", "H -2.951 -0.991 -0.875", "H -0.888 -1.396 -2.061", "H -0.806 2.025 -0.609", "H -1.141 1.042 1.655", "H 2.465 1.764 1.126", "H 2.170 -0.618 1.382", "H 2.494 0.328 -0.813"], "the reactants' complex": ["Si 1.528 2.660 0.927", "Ge -0.583 2.000 0.021", "Si -0.441 1.692 -2.345", "F -0.906 -3.812 -2.598", "F -1.424 -1.547 2.776", "F -2.513 -2.028 0.829", "O -0.955 -1.786 -1.286", "O 1.507 -1.245 -0.298", "O 1.108 -0.854 2.370", "H 1.481 2.745 2.410", "H 1.906 3.996 0.392", "H 2.585 1.689 0.540", "H -1.081 0.715 0.709", "H -1.618 3.111 0.315", "H 0.655 0.751 -2.689", "H -1.715 1.172 -2.905", "H -0.148 3.000 -2.990", "H -0.924 -2.963 -2.032", "H -1.971 -1.784 1.808", "H -0.053 -1.562 -0.933", "H -1.544 -1.871 -0.492", "H 1.887 -0.429 -0.657", "H 1.399 -1.076 0.673", "H 1.649 -1.458 2.901", "H 0.172 -1.118 2.552"], "saddle 1": ["Si 2.013 1.660 0.008", "Ge -0.193 1.369 0.890", "Si -0.996 1.846 -2.275", "F 0.182 1.196 2.711", "F -2.339 -2.197 -0.413", "F -1.898 -2.557 1.811", "O 0.534 -1.637 2.601", "O -0.398 -1.123 -1.629", "O 1.552 -1.670 0.057", "H 2.991 1.121 0.987", "H 2.197 1.008 -1.306", "H 2.240 3.121 -0.134", "H -0.987 0.079 0.718", "H -1.084 2.624 0.895", "H -0.226 3.107 -1.963", "H -2.420 2.337 -2.175", "H -0.808 1.773 -3.773", "H -2.107 -2.383 0.763", "H 0.375 -1.296 -0.999", "H -0.375 -1.944 2.383", "H 0.433 -0.692 2.827", "H -0.587 0.029 -1.709", "H -1.206 -1.533 -1.170", "H 1.888 -2.566 -0.097", "H 1.217 -1.673 0.992"], "the products' complex": ["Si -0.415 1.711 0.392", "Ge 0.304 1.352 -1.857", "Si 3.681 0.463 0.345", "F 1.197 2.983 -2.152", "F -3.833 -1.040 0.954", "F -3.415 -0.631 -1.253", "O -1.649 -1.676 2.313", "O -0.787 -0.770 -1.668", "O 0.166 -2.327 0.371", "H -1.894 1.618 0.466", "H 0.178 0.688 1.286", "H 0.009 3.058 0.855", "H -0.698 1.493 -3.010", "H 1.509 0.440 -2.127", "H 4.357 0.369 -0.971", "H 2.788 -0.706 0.529", "H 4.699 0.478 1.426", "H -3.630 -0.831 -0.156", "H -0.436 -1.344 -0.941", "H -1.345 -0.865 2.748", "H -2.470 -1.411 1.826", "H 2.881 1.710 0.405", "H -1.763 -0.716 -1.521", "H 1.020 -1.951 0.633", "H -0.454 -2.094 1.109"]}, "run_times": ["search by a learned potential (OrbMol-v2) plus a model of solvation (25 atoms): 737 s on 32 vCPUs (AMD EPYC).", "convergence of saddles, with the descents to their ends, by B3LYP-D4 in C-PCM water, in PySCF, 3 runs (25 atoms): 757 to 932 s each on 8 vCPUs (Intel Xeon).", "relaxation of the lowest candidates by B3LYP-D4 in C-PCM water, in PySCF, 2 runs (25 atoms): 288 to 450 s each on 8 vCPUs (AMD EPYC, Intel Xeon).", "vibrations by B3LYP-D4 in C-PCM water, in PySCF, 3 runs (25 atoms): 581 to 743 s each on 16 vCPUs (AMD EPYC).", "search by a learned potential (OrbMol-v2) plus a model of solvation, 2 runs (11 to 14 atoms): 19 to 416 s each on 16 vCPUs (AMD EPYC).", "relaxation of the lowest candidates by B3LYP-D4 in C-PCM water, in PySCF, 5 runs (2 to 14 atoms): 12 to 109 s each on 4 vCPUs (AMD EPYC).", "vibrations by B3LYP-D4 in C-PCM water, in PySCF, 5 runs (2 to 14 atoms): 7 to 177 s each on 4 vCPUs (AMD EPYC, Intel Xeon).", "search by a learned potential (OrbMol-v2) plus a model of solvation, 3 runs (2 to 8 atoms): 11 to 25 s each on 4 vCPUs (AMD EPYC).", "def2-TZVPD single points in PySCF, in four functionals in SMD water, and in ωB97M-V also in C-PCM and a vacuum, 8 runs (2 to 25 atoms): 11 to 1,236 s each on 4 vCPUs (AMD EPYC, Intel Xeon)."]}